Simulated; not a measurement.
{"formula": "C30H26F8N4O2", "space_group": "P-1", "property": "effective masses", "method": {"name": "r²SCAN+rVV10 without spin–orbit coupling or phonons, as the bare bands' conductivity masses, averaged over each edge's carriers at 300 K", "program": "The DFT code and BoltzTraP2 26.3.1"}, "notes": ["A carrier's mass is the harmonic mean over directions.", "The distance to the next band is the least at one k-point, among the states within 0.1 eV of the edge.", "A density-of-states mass gives the effective density of states at 300 K, and can lie under the conductivity mass where a band isn't parabolic.", "Values are capped at 50 mₑ. A heavier mass is only rough, and the interpolation's noise can make it far too light.", "Coordinates of k are in the reciprocal axes of the conventional cell.", "The remaining notes are on the crystal's structure and ground state.", "In a crystal of molecules, the gap in r²SCAN+rVV10 was typically 35 to 45% narrower than by G₀W₀ in our tests."], "structure": {"cell": {"a": 8.279, "b": 9.028, "c": 9.034, "alpha": 93.61, "beta": 99.04, "gamma": 106.62}, "sites": [["C", "2i", 0.0385, 0.032, 0.3566], ["C", "2i", 0.0595, 0.1169, 0.6206], ["C", "2i", 0.0694, 0.3755, 0.7479], ["C", "2i", 0.0816, 0.0683, 0.205], ["C", "2i", 0.0984, 0.1502, 0.4782], ["C", "2i", 0.1219, 0.2422, 0.7487], ["C", "2i", 0.1298, 0.4953, 0.8644], ["C", "2i", 0.2019, 0.3086, 0.451], ["C", "2i", 0.2373, 0.2372, 0.8767], ["C", "2i", 0.247, 0.492, 0.9926], ["C", "2i", 0.2973, 0.3567, 0.9938], ["C", "2i", 0.2954, 0.7689, 0.115], ["C", "2i", 0.3113, 0.6188, 0.1141], ["C", "2i", 0.3395, 0.8006, 0.6741], ["C", "2i", 0.4064, 0.6202, 0.259], ["H", "2i", 0.0184, 0.1508, 0.1587], ["H", "2i", 0.0428, 0.9646, 0.1241], ["H", "2i", 0.1227, 0.3647, 0.3803], ["H", "2i", 0.2192, 0.1226, 0.214], ["H", "2i", 0.2362, 0.8249, 0.0299], ["H", "2i", 0.2596, 0.3851, 0.5555], ["H", "2i", 0.2559, 0.8655, 0.623], ["H", "2i", 0.2791, 0.6765, 0.6365], ["H", "2i", 0.3047, 0.2996, 0.3922], ["H", "2i", 0.3538, 0.8189, 0.7965], ["H", "2i", 0.4018, 0.9628, 0.2897], ["H", "2i", 0.4467, 0.5278, 0.3074], ["H", "2i", 0.4954, 0.8219, 0.5277], ["O", "2i", 0.5063, 0.852, 0.6376], ["N", "2i", 0.375, 0.8458, 0.2503], ["N", "2i", 0.4446, 0.7578, 0.3392], ["F", "2i", 0.0438, 0.61, 0.3692], ["F", "2i", 0.0698, 0.6184, 0.8519], ["F", "2i", 0.2954, 0.1134, 0.8885], ["F", "2i", 0.4105, 0.3403, 0.1106]], "relaxed_in": "r²SCAN+rVV10", "starting_structure": "a measured one from the Crystallography Open Database"}, "values": {"electron_mass_mₑ": 11, "electron_masses_by_direction_mₑ": {"at 9° from [111]": 4.6, "at 11° from a": 25, "at 4° from [01−1]": "over 50"}, "electron_density_of_states_mass_mₑ": 12, "effective_density_of_conduction_states_at_300_K_per_cm3": 1.1e+21, "conduction_bottom_at": "near k = (−0.33, 0.21, 0.5)", "distance_to_the_next_conduction_band_eV": 0.2, "hole_mass_mₑ": 11, "hole_masses_by_direction_mₑ": {"at 8° from [011]": 5.5, "at 7° from the normal to the bc plane": 16, "at 4° from [01−1]": 36}, "hole_density_of_states_mass_mₑ": 7.8, "effective_density_of_valence_states_at_300_K_per_cm3": 5.5e+20, "valence_top_at": "zone-boundary point k = (0.5, 0, −0.5)", "distance_to_the_next_valence_band_eV": 0.0}, "ground_state": {"method": "r²SCAN+rVV10", "program": "dft", "energy_above_hull_meV_per_atom": 325, "magnetic_order": "none"}, "notes_on_the_results": {"notes": ["Electrons, whose edge lies at a point near k = (−0.33, 0.21, 0.5): 4.62 mₑ at 9° from [111], 24.9 at 11° from a and 170 at 4° from [01−1], with a harmonic mean of 11.4. Their density-of-states mass, with all bands and valleys, is 12.1 mₑ. At the edge's own wavevector, the next band lies 0.31 eV higher. Among the states within 0.1 eV of the edge, that vertical distance falls to about 0.20 eV.", "The remaining notes are on the crystal's structure and ground state.", "Its volume ends 6% smaller than in the measured structure from which it began. The calculation leaves out thermal and zero-point expansion."], "on_the_method": {"known_error": "We have no test on crystals of molecules or on bands as narrow as its electrons' and holes', whose masses depend strongly on the functional, and whose real carriers often hop as small polarons."}}, "run_times": {"this_property": ["r²SCAN+rVV10 single point with band energies, 6 runs (70 atoms, 18 k-points): from 12 s (bands at 1 k-point) to 1.7 min (bands at 320 k-points) on 16 vCPUs (Intel Xeon), summing to 5.2 min.", "BoltzTraP2, band interpolation and Boltzmann transport (70 atoms, 5 bands, 323 irreducible k-points): 4 s on 4 vCPUs (AMD EPYC).", "Together these used 84 vCPU-minutes."]}}